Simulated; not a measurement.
{"formula": "LaNi3ZnAl", "space_group": "P2/m", "property": "orbital make-up of the electronic states", "method": {"name": "r²SCAN, with Löwdin's projections of the states", "program": "our DFT code", "known_error": "In our tests on 61 crystals, our DFT code and VASP agreed within 0.05 eV on a centre and 1 point on a share nine times in ten, but another choice of orbitals often changes a share by 10 to 60% of itself, and typically moves a centre by 0.1 eV, or by 0.3 for an early metal's d and 0.7 for a metal's p."}, "notes": ["Our DFT code projects the states on free atoms' orbitals, made orthogonal by Löwdin's method, and our own script averages over energy, so counts and shares are approximate.", "A shell's centre is the mean energy of the middle 80% of its filled states, over all its element's atoms, and its marks are the means around their 10% and 90% points. Its count includes its share of the bonds, so a formally empty shell has one too.", "In our tests against measurement (in arXiv:1505.05245 and arXiv:2007.11150), r²SCAN put the d states of Zn and Cd 1.6 to 3.2 eV too high.", "Energies are from the Fermi level, and states are counted down to −12 eV, or −17 for La 5d, Zn 3d and Al 3p. A shell may have gaps between its marks, so its centre is a mean and needn't be a level. Weight in a distant band can pull a mark far out, and the centre too.", "Densities of states are of both spins, and are converged to about 5%, except beside narrow peaks and in dips. Those at the Fermi level are averaged over about 0.1 eV, so beside a steep edge they take in its tail.", "The rest of the states lies in shells that aren't named, such as most elements' outer s, or in no orbital, as between the atoms. Most metals' empty p shells aren't projected on, so their neighbours' counts and shares take in part of that weight.", "The d shell of La is wide enough to take in part of the neighbours' states, so its weight in the filled states and at the Fermi level can be too high.", "The f shell of La is empty in the free atom, so its count is mixed in from other states, and its weight in the filled states and at the Fermi level depends much on the projection."], "values": {"filled_shells": {"La 5d": {"electrons_per_atom": 2.6, "centre_eV": -2.62, "lower_mark_eV": -6.1, "upper_mark_eV": -0.4}, "La 4f": {"electrons_per_atom": 0.2, "centre_eV": -1.86, "lower_mark_eV": -4.1, "upper_mark_eV": -0.4}, "Ni 3d": {"electrons_per_atom": 8.9, "centre_eV": -1.81, "lower_mark_eV": -3.1, "upper_mark_eV": -0.8}, "Zn 3d": {"electrons_per_atom": 9.9, "centre_eV": -7.5, "lower_mark_eV": -7.7, "upper_mark_eV": -7.2}, "Al 3p": {"electrons_per_atom": 2.6, "centre_eV": -3.39, "lower_mark_eV": -7.4, "upper_mark_eV": -0.8}}, "states_at_the_fermi_level_per_eV_per_atom": 0.66, "mean_states_per_eV_per_atom_in_ranges_from_the_fermi_level": {"−1.5 to 0 eV": 1.35, "−0.3 to 0 eV": 0.74, "0 to 0.3 eV": 0.78, "0 to 1.5 eV": 0.57}, "shares_at_the_fermi_level_percent": {"Ni 3d": 45, "La 5d": 21, "Al 3p": 14, "La 4f": 2, "the rest": 18}, "states_at_the_fermi_level_per_eV_per_atom_of_its_element": {"La 5d": 0.84, "La 4f": 0.076, "Ni 3d": 0.59, "Zn 3d": 0.019, "Al 3p": 0.54}}, "structure": {"cell": {"a": 5.046, "b": 4.048, "c": 5.209, "beta": 118.93}, "sites": [["La", "1a", 0, 0, 0], ["Ni", "1h", 0.5, 0.5, 0.5], ["Ni", "2m", 0.3271, 0, 0.6555], ["Zn", "1e", 0.5, 0.5, 0], ["Al", "1f", 0, 0.5, 0.5]], "relaxed_in": "r²SCAN", "starting_structure": "a calculated one, made by putting other elements into a structure from the Materials Project or the Crystallography Open Database and relaxing it with the learned potential PET-OMat"}, "ground_state": {"method": "r²SCAN", "program": "our DFT code", "energy_above_hull_meV_per_atom": 56, "magnetic_order": "none"}, "notes_on_the_results": {"notes": ["Within 1.5 eV of the Fermi level the density of states, per eV and atom and averaged over about 0.1 eV, is highest (3.31) at −1.00 eV. It stays above half of that from −1.23 to −0.83 eV. Within 1.5 eV of the Fermi level it is lowest (0.32) at −0.55 eV."]}, "run_times": {"this_property": ["Our DFT code, r²SCAN single point with density of states (6 atoms, 576 k-points, 3,600-point k-mesh for the density of states): 25 s on 16 vCPUs (AMD EPYC)."]}}